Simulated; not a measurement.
{"property": "core-level binding energies and their shifts (XPS)", "surface": "amorphous InGaZnO₄ with 6.9 OH per nm²", "species": "HF (hydrogen fluoride), after a reaction on the surface. It is split into F (bonded to the surface's Ga) and H (bonded to the surface's O). Within the adsorbate 1 F–H bond opened. Within the slab 1 Ga–O bond opened.", "structure_from": "r²SCAN+rVV10 in our DFT code relaxed it, after a search with a learned potential. That search was for the whole adsorbate and met this product on the way, so other products may lie lower, and the barrier to it wasn't calculated. In that functional it lies at -1.66 eV from the clean slab and the free adsorbate.", "series": ["Core levels of the products of the adsorption of the hydrides of C, N, O and F on amorphous InGaZnO₄ with 6.9 OH per nm², changing the element", "Core levels of the products of the adsorption of the hydrogen halides on amorphous InGaZnO₄ with 6.9 OH per nm², changing the halogen", "Core levels of the products of the adsorption of fluorinating gases on amorphous InGaZnO₄ with 6.9 OH per nm², changing the gas", "Core levels of the products of the adsorption of HF on hydroxylated amorphous oxides, changing the oxide"], "slab": "The slab was cut from a glass that the learned potential PET-MAD-S 1.6 quenched from the melt, and that r²SCAN+rVV10 relaxed to zero stress. Its lower part is held, and carries three split water molecules. That potential placed the water, and annealed the slab, and r²SCAN+rVV10 then chose among several forms. Here its cell has 55 O, 12 Zn, 12 In, 12 Ga, 15 H and F in all, on 1.16 nm², which makes 0.86 of the added species per nm². This is one patch of 1.2 nm² of one glass, whose sites differ from each other and from other patches'. The clean face is metastable, as a rearranged form of a slab of 105 atoms lies about 0.4 eV lower in r²SCAN+rVV10.", "definition": "A binding energy is the energy that takes one electron out of that atom's core shell, with the other electrons relaxed and the nuclei held, as in the main line of an X-ray photoelectron spectrum (XPS). It counts from the clean face's vacuum level, with the substrate's own lines held where they are on the clean face, as spectra are aligned in practice. A measured spectrum counts from the sample's Fermi level, and so lies several eV lower, so it's the distances between the lines here, the substrate's included, that compare with one. A shift is this line less the other, so that a positive one is a higher binding energy. Its initial-state part is the change in the depth of the shell's Kohn–Sham level without a hole, and its final-state part is the rest, which is negative where the hole is better screened. Satellites, multiplets and vibrations are left out.", "method": "Plane-wave PAW DFT in VASP 6.6.1, in r²SCAN, HSE06 and PBEsol, all on that one structure, with a cutoff of 450 eV, real-space projectors, Gaussian smearing of 0.05 eV, the Γ point, and the Coulomb kernel cut off across the vacuum. The PAW files are O, Zn, In_d, Ga_d, H and F. Each energy is the difference of two self-consistent total energies, with and without the hole (ΔSCF). The hole is spherical and has no spin, and the rest of the core is frozen. The runs have no spin. The electron leaves the slab. Our own classical correction turns the thin slab, with a hole in every cell, into a thick solid with one hole. It treats the hole as a charge in a layered dielectric (after Komsa and Pasquarello, Phys. Rev. Lett. 110, 095505, 2013), whose permittivity is the slab's own answer to a field in r²SCAN. With a hole the bands' fillings are held, with few or no empty bands, so VASP's warnings of too few bands and of their order are expected. The energy is minimised until a step gains under 3 meV, or for at most 16 steps (twice, if those still gain over 30), in PBEsol from the ground state's orbitals, and then in each other functional from the last one's. That aims at the state which grows out of the ground state, though where the hole pulls an empty level down, electrons can drift into it. Charges are Bader's, from critic2, and count the hole's own. They're only a rough guide to a shift, since a hole makes its atom's basin swell, and the border between two atoms of one element moves easily. So a species' gain of Bader electrons overstates what the hole draws from the slab, most of all where its atom is bonded to the surface. A bond here is a distance within about 0.4 Å of the sum of two covalent radii.", "scale": "The calculation gives only differences, so each functional is made to match one measured line of each element, which no shift depends on: F 1s at 694.31 eV in HF gas (as given by Beach, 1985); Ga 2p3/2 at 1116.4 eV from the Fermi level in gallium (as given by the X-Ray Data Booklet), with HSE06 made to match r²SCAN on GaMe3 gas instead; O 1s at 539.9 eV in H2O gas (as given by Ozaki et al., 2016); In 3d5/2 at 443.9 eV from the Fermi level in indium (as given by the X-Ray Data Booklet), with HSE06 made to match r²SCAN on InMe3 gas instead; Zn 2p3/2 at 1021.8 eV from the Fermi level in zinc (as given by the X-Ray Data Booklet), with HSE06 made to match r²SCAN on ZnMe2 gas instead. ", "known_errors": "Our lab check was on OH, water and small molecules on oxides, half of them on TiO₂. r²SCAN missed 14 measured shifts between two lines of one element in one sample by 0.30 eV on average, or 11% of their mean size (HSE06 by 0.31 eV and PBEsol by 0.29 eV), and by 1.1 at most, and had the right sign in 14 of the 14 of 0.2 eV or more. It missed 4 distances between lines of unlike elements by 0.34 eV on average, or 0.16% (HSE06 by 0.26 eV and PBEsol by 0.53 eV), and by 0.5 at most. That met our own marks. It had no case like this one, with such a species on this sort of substrate, so these values' errors may be larger. The scale of Ga, In and Zn is set in a metallic crystal, and carries over to other materials less well. On such scales r²SCAN's binding energies of gases were off from measurements by -0.1 to +0.1 eV for Sn, -1.2 to -0.3 eV for Ti, -1.1 to -0.3 eV for Cr, +0.3 to +0.4 eV for Fe and +0.2 to +0.9 eV for Co (at most 0.3%), and no other element was tested. A distance between such a line and another element's has that error too, and shifts between like compounds should be surer. On the molecules by which we chose the PAW files, r²SCAN's shifts differed on average from those of all-electron PySCF, whose whole core relaxes, by 0.03 eV for F (3%; 8 molecules; 0.01 eV in the final-state part alone), 0.04 eV for Ga (2%; 4 molecules; 0.29 eV in the final-state part alone), 0.03 eV for O (2%; 8 molecules; 0.05 eV in the final-state part alone), 0.04 eV for In (2%; 3 molecules; 0.08 eV in the final-state part alone) and 0.14 eV for Zn (6%; 3 molecules; 0.29 eV in the final-state part alone). In tests on a few insulators and semiconductors, a line moved by 0.03 eV on average and 0.16 at most with the holes twice as far apart, at the same coverage (21 holes, in PBEsol); by 0.03 eV on average and 0.10 at most with a thicker slab (9 holes, in PBEsol); by 0.01 eV on average and 0.08 at most with a finer k-mesh (15 holes, in PBEsol); by 0.03 eV on average and 0.13 at most with a cutoff of 600 eV and exact projectors (9 holes, in r²SCAN). Between our thin slabs of one compound, the distance of the substrate's own lines from each other varies by up to about 0.4 eV (0.7 in SrTiO₃). No shift of a surface species from a free molecule was checked against measurements, and such a one also has the error of the face's vacuum level. The lines are for this coverage, and include the field of the species in the other cells. In three PBEsol tests outside metals, a quarter of the coverage moved a line by 0.14 to 0.37 eV, or 14 to 27% of the species' change to the vacuum level. A line also depends on its structure: bonds 0.02 Å shorter moved one molecule's Hf 4f by 0.22 eV.", "substrate": {"about": "Its own lines are of a hole on one atom near the clean slab's middle, which is only 5 Å under its outermost atoms, moved by their initial-state shifts to the mean of that element's atoms there.", "binding_energy_eV": {"In 3d5/2": {"r²SCAN": 448.97, "HSE06": 449.05, "PBEsol": 448.82}, "Ga 2p3/2": {"r²SCAN": 1121.72, "HSE06": 1121.84, "PBEsol": 1121.49}, "Zn 2p3/2": {"r²SCAN": 1025.85, "HSE06": 1025.97, "PBEsol": 1025.75}, "O 1s": {"r²SCAN": 534.55, "HSE06": 534.54, "PBEsol": 534.64}}, "standard_deviation_of_those_atoms'_levels_in_r²SCAN_eV": {"In": 0.35, "Ga": 0.36, "Zn": 0.21, "O": 0.43}, "electronic_permittivity_in_the_slab's_middle_in_r²SCAN": 4.0, "change_of_the_vacuum_level_from_the_clean_face's_in_r²SCAN_eV": 0.3}, "lines": [{"line": "F 1s", "atom": "F1", "which_is": "F, bonded to Ga of the surface", "atoms_like_it_with_itself": 1, "bond_lengths_ang": {"surface Ga": [1.8]}, "hydrogen_bonds": ["accepted from O, 1.82 Å from the H"], "height_over_the_clean_face's_outermost_heavy_atom_ang": 0.5, "binding_energy_eV": {"r²SCAN": 689.21, "HSE06": 689.18, "PBEsol": 689.2}, "shifts": [{"from": "free HF's F bonded to H", "eV": {"r²SCAN": -5.1, "HSE06": -5.13, "PBEsol": -5.1}, "initial-state_part_in_r²SCAN_eV": -1.88, "final-state_part_in_r²SCAN_eV": -3.22}], "in_r²SCAN": {"bader_charge_without_and_with_the_hole_e": [-0.76, 0.01], "species'_gain_of_bader_electrons_with_the_hole": 0.22, "correction_for_the_hole's_images_already_included_eV": 2.87}}, {"line": "Ga 2p3/2", "atom": "Ga2", "which_is": "surface Ga bonded to 3 O, and to F of the species", "atoms_like_it_with_itself": 1, "bond_lengths_ang": {"O": [1.81, 1.85, 1.89], "species F": [1.8]}, "height_over_the_clean_face's_outermost_heavy_atom_ang": -1.2, "binding_energy_eV": {"r²SCAN": 1122.36, "HSE06": 1122.51, "PBEsol": 1122.12}, "shifts": [{"from": "the substrate's own line", "eV": {"r²SCAN": 0.64, "HSE06": 0.67, "PBEsol": 0.63}, "initial-state_part_in_r²SCAN_eV": -0.02, "final-state_part_in_r²SCAN_eV": 0.66}], "in_r²SCAN": {"bader_charge_without_and_with_the_hole_e": [1.94, 2.35], "correction_for_the_hole's_images_already_included_eV": 2.64}}, {"line": "O 1s", "atom": "O3", "which_is": "surface O bonded to H, Zn and Ga", "atoms_like_it_with_itself": 1, "bond_lengths_ang": {"H": [0.98], "Zn": [1.91], "Ga": [1.94]}, "hydrogen_bonds": ["donated to F, 1.82 Å from the H"], "height_over_the_clean_face's_outermost_heavy_atom_ang": -0.5, "binding_energy_eV": {"r²SCAN": 536.49, "HSE06": 536.49, "PBEsol": 536.51}, "shifts": [{"from": "the substrate's own line", "eV": {"r²SCAN": 1.94, "HSE06": 1.95, "PBEsol": 1.86}, "initial-state_part_in_r²SCAN_eV": 0.58, "final-state_part_in_r²SCAN_eV": 1.36}], "in_r²SCAN": {"bader_charge_without_and_with_the_hole_e": [-1.28, -0.86], "correction_for_the_hole's_images_already_included_eV": 2.73}}], "agreement_of_the_functionals": {"shifts_whose_sign_they_agree_on": 3, "shifts_whose_sign_they_disagree_on": 0, "their_mean_span": "0.05 eV, or 2% of the shifts' mean size"}, "clean_face's_top_atoms'_binding_energies_in_r²SCAN_eV": ["O bonded to H, Ga and In, 2.7 Å deep: 535.99", "O bonded to H, Ga and In, 0.3 Å deep: 537.20", "Ga bonded to 4 O, 2.0 Å deep: 1121.90", "Ga bonded to 4 O, 2.5 Å deep: 1122.23", "O bonded to H and Ga, 0.0 Å deep: 536.09", "O bonded to H and Ga, 0.4 Å deep: 536.46", "O bonded to H and 2 Zn, 1.8 Å deep: 536.45", "O bonded to H, In and Zn, 0.5 Å deep: 535.83", "Ga bonded to 5 O, 1.8 Å deep: 1122.26"], "structure": {"about": "In Å, with z along the outward normal. The atoms with lines are numbered, and the rest of the species and the slab's nearest atoms follow.", "cell_ang": [[10.829, 0.0, 0.0], [0.318, 10.751, 0.0], [0.0, 0.0, 23.0]], "atoms": ["F1 0.00 0.00 0.00", "Ga2 -0.50 0.08 -1.73", "O3 2.40 0.68 -1.04", "H 1.73 0.41 -0.39", "O -2.20 -0.51 -1.97", "O -0.09 1.79 -2.29", "O 0.80 -1.07 -2.48", "Zn 1.77 2.32 -1.78", "Ga 2.72 -0.74 -2.33", "H -2.53 -0.16 -2.81", "H 4.29 1.20 -2.83", "O 3.78 0.52 -3.31", "O 3.42 -1.87 -0.90", "H 2.95 -1.90 -0.06", "Ga 0.16 -2.69 -3.07", "O -1.08 -0.34 -4.85", "Ga -1.37 3.13 -2.47", "O 1.58 3.98 -0.70", "O 2.46 3.49 -3.21", "O -2.30 2.32 -3.87"]}, "run_times": ["the ground state of a slab in VASP, in PBEsol and then r²SCAN and then HSE06, with its answer to a field (107 atoms): 1,867 s on 16 vCPUs (AMD EPYC).", "a core hole of a slab in VASP, in PBEsol and then r²SCAN and then HSE06, 3 runs (107 atoms): 942 to 1,425 s each on 16 vCPUs (AMD EPYC)."]}